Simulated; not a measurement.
{"formula": "Mg6CuIn2", "space_group": "P-62m", "property": "optical response and colour of a metal", "method": {"name": "r²SCAN", "program": "dft", "known_error": "In our tests on 21 metals, its reflectance near 633 nm missed the measured one by 4 percentage points in the median, but by 19 to 28 in copper, TiN and AuAl₂, and in an earlier test by 38 in VN."}, "notes": ["The spectrum is that of independent particles, without local fields or spin–orbit coupling. The free electrons' damping isn't calculated, but taken as 0.1 eV. The transitions between bands are smeared by 0.1 eV, and their lifetimes, which would smooth peaks and dips, are left out.", "A reflectance is a flat surface's at normal incidence, and the colour is that of its mirror reflection in daylight. They and ε are means over polarisations. The film is free-standing and has that mean ε, and the sunlight is AM1.5G. The sphere is far smaller than the wavelength, and a value for a range is a mean over photon energy.", "The lowest plasmon is taken as the first energy at which ε₁ rises through zero with an ε₂ under 2, or under 5 if that zero is sharp. The strongest peak of energy loss can lie far higher. Over 8 eV ε₁ often grazes zero, so the plasmon can be many eV wide, and another zero could have counted. Its energy hasn't been tested against measurement."], "values": {"unscreened_plasma_energy_of_free_electrons_eV": 5.67, "least_unscreened_plasma_energy_over_polarisations_eV": 5.1, "polarisation_of_plasmon_and_onset": "along c", "lowest_plasmon_eV": 11.39, "interband_onset_eV": null, "reflectance_percent": {"450 nm": 80, "550 nm": 79, "633 nm": 81, "650 nm": 81}, "permittivity_at_633_nm": {"ε1": -28, "ε2": 25}, "interband_ε2": {"0.5 eV": 86, "0.75 eV": 75, "1 eV": 39, "1.25 eV": 34, "1.5 eV": 63, "2 eV": 23, "3 eV": 7.6, "5 eV": 1.6}, "plasmonic_quality_−ε1/ε2_at_633_nm": 1.1, "colour_CIELAB": {"L*": 92, "a*": 1, "b*": 0, "C*": 1}, "sunlight_absorbed_by_an_opaque_piece_percent": 21, "daylight_through_a_10_nm_film_percent": 16, "width_of_hyperbolic_range_eV": 0.0, "absorption_of_a_small_sphere_in_water_um2_per_um3": {"400 to 700 nm": 8.0, "700 to 1350 nm": 2.2}, "mean_interband_ε2_from_800_to_2500_nm": 55}, "structure": {"cell": {"a": 8.001, "c": 3.401}, "sites": [["Mg", "3f", 0.3674, 0, 0], ["Mg", "3g", 0.7452, 0, 0.5], ["Cu", "1a", 0, 0, 0], ["In", "2d", "1/3", "2/3", 0.5]], "relaxed_in": "r²SCAN", "starting_structure": "a calculated one from the Alexandria database"}, "ground_state": {"method": "r²SCAN", "program": "dft", "energy_above_hull_meV_per_atom": 5, "magnetic_order": "none"}, "notes_on_the_results": {"notes": ["The free electrons' plasma energy is 5.67 eV (5.1 across c and 6.7 along c). The plasmon is given for light polarised along c, where the crystal conducts best. With the transitions between bands, the lowest plasmon lies at 11.39 eV, where that polarisation's ε₁ rises through zero and ε₂, with the free electrons' part, is 0.21.", "Up to 8 eV, the mean ε₂ of the transitions between bands has a local peak of 64 at 1.5 eV. For light polarised along c, the ε₂ of the transitions between bands is already over 1 at 0.3 eV, the lowest energy that is looked at, so no onset is given. A clear window, in which it stays under 1 just above the plasmon, is looked for only where the plasmon lies under 5 eV.", "At 633 nm, depending on the polarisation, it reflects 79% across c and 85% along c, a contrast of 6 points.", "The absorption of a small sphere of it in water has no strong, clear peak between 0.5 and 5 eV, but rises to 184 μm² per μm³ by 5 eV. The sphere's plasmon needs ε₁ near −3.5 and a small ε₂.", "From 1.14 eV to 1.47 eV, ε₁ is negative for one polarisation and positive for another. But to count as hyperbolic it has to be larger in size than ε₂ in both, and no such range is 0.05 eV wide. Within that stretch it comes nearest at 1.32 eV, where ε is 26 + 46i across c and −55 + 35i along c."]}, "run_times": {"this_property": ["r²SCAN single point with independent-particle optics (9 atoms, 468 k-points, 109 bands, k·p interpolation between the k-points): 96 s on 4 vCPUs (AMD EPYC)."]}}